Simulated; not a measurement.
{"formula": "CaAgZn2F8", "space_group": "I-4m2", "property": "band gap", "method": {"name": "HSE06, without phonons or spin–orbit coupling", "program": "dft", "known_error": "We have no test on such magnets, and in our tests on 44 magnetic insulators of 3d metals HSE06 missed the measured gap by 0.7 eV on average."}, "notes": ["Whether the gap is direct is judged in the zone of the magnetic cell, which is twice as large as the crystal's primitive cell and folds its bands.", "The remaining notes are on the crystal's structure and ground state.", "r²SCAN can choose the wrong magnetic order, or give one to a crystal that really has none."], "values": {"band_gap_eV": 2.57, "gap_type": "indirect", "least_direct_gap_eV": 2.63, "sizes_of_the_largest_moments_within_atomic_spheres_μB": {"Ag": 0.68}}, "structure": {"cell": {"a": 7.02, "c": 6.968}, "sites": [["Ag", "2a", 0, 0, 0], ["Ca", "2c", 0, 0.5, 0.25], ["Zn", "2b", 0, 0, 0.5], ["Zn", "2d", 0, 0.5, 0.75], ["F", "8i", 0.1926, 0, 0.687], ["F", "8i", 0.3085, 0, 0.0552]], "relaxed_in": "r²SCAN", "starting_structure": "a calculated one from the Alexandria database"}, "ground_state": {"method": "r²SCAN", "program": "dft", "energy_above_hull_meV_per_atom": 127, "band_gap_eV": 0.77, "magnetic_order": "antiferromagnetic"}, "run_times": {"this_property": ["HSE06 single point with band energies (24 atoms, 32 k-points, bands at 2 k-points, spin-polarised): 57 s on 16 vCPUs (AMD EPYC)."]}}